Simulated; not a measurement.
{"formula": "MgSc2HfS6", "space_group": "R3", "property": "infrared spectrum", "method": {"name": "r²SCAN, from the harmonic vibrations at Γ and the Born charges", "program": "dft", "known_error": "In our tests of r²SCAN on 200 measured infrared and Raman lines of 41 crystals, half of the frequencies were within 1.6% and nine in ten within 7%, soft ones worst, but no intensity was compared with a measurement."}, "notes": ["By symmetry, the optical modes are 9A + 9E, seen in both Raman and infrared spectra.", "Only a few kinds of bond are examined in naming a mode's motion, so it may also stretch others.", "The lines are at their harmonic, transverse frequencies. Stability away from Γ wasn't calculated. Intensities are areas, averaged over directions and for a mole of the formula as it's written. A relative one has the largest as 100. Brackets give the direction of the field that is absorbed. Only the main shares of the kinetic energy are given.", "The values leave out spin–orbit coupling.", "The remaining notes are on the crystal's structure and ground state.", "The gap in r²SCAN is typically 20 to 30% too narrow, by our tests."], "values": {"infrared_active_lines": 18, "strongest_line_cm-1": 266, "its_intensity_km_per_mol": 2312, "total_intensity_km_per_mol": 8284, "highest_polar_longitudinal_frequency_cm-1": 396, "lines": [{"frequency_cm-1": 102, "symmetry": "A (∥ c)", "relative_intensity": 3, "raman_active": true, "kinetic_energy": "Hf 42%, Sc 30%, S 24%"}, {"frequency_cm-1": 111, "symmetry": "E (⊥ c)", "relative_intensity": 5, "raman_active": true, "kinetic_energy": "Hf 48%, Sc 25%, S 24%"}, {"frequency_cm-1": 144, "symmetry": "E (⊥ c)", "relative_intensity": 4, "raman_active": true, "kinetic_energy": "S 90%"}, {"frequency_cm-1": 150, "symmetry": "A (∥ c)", "relative_intensity": 6, "raman_active": true, "kinetic_energy": "S 44%, Mg 31%, Sc 16%"}, {"frequency_cm-1": 160, "symmetry": "E (⊥ c)", "relative_intensity": 20, "raman_active": true, "kinetic_energy": "S 47%, Sc 38%"}, {"frequency_cm-1": 168, "symmetry": "A (∥ c)", "relative_intensity": 25, "raman_active": true, "kinetic_energy": "S 67%, Sc 32%"}, {"frequency_cm-1": 204, "symmetry": "E (⊥ c)", "relative_intensity": 28, "raman_active": true, "kinetic_energy": "S 51%, Mg 36%"}, {"frequency_cm-1": 210, "symmetry": "A (∥ c)", "relative_intensity": 3, "raman_active": true, "kinetic_energy": "S 60%, Mg 27%"}, {"frequency_cm-1": 241, "symmetry": "E (⊥ c)", "relative_intensity": 18, "raman_active": true, "kinetic_energy": "S 84%"}, {"frequency_cm-1": 253, "symmetry": "E (⊥ c)", "relative_intensity": 39, "raman_active": true, "kinetic_energy": "S 37%, Sc 36%, Mg 18%"}, {"frequency_cm-1": 254, "symmetry": "A (∥ c)", "relative_intensity": 78, "raman_active": true, "kinetic_energy": "S 61%, Mg 19%, Sc 19%", "motion": "stretches Mg–S"}, {"frequency_cm-1": 266, "symmetry": "E (⊥ c)", "relative_intensity": 100, "raman_active": true, "kinetic_energy": "S 52%, Sc 34%"}, {"frequency_cm-1": 284, "symmetry": "A (∥ c)", "relative_intensity": 3, "raman_active": true, "kinetic_energy": "S 79%, Sc 16%"}, {"frequency_cm-1": 295, "symmetry": "A (∥ c)", "relative_intensity": 4, "raman_active": true, "kinetic_energy": "Sc 54%, S 28%"}, {"frequency_cm-1": 295, "symmetry": "E (⊥ c)", "relative_intensity": 19, "raman_active": true, "kinetic_energy": "S 88%"}, {"frequency_cm-1": 324, "symmetry": "E (⊥ c)", "relative_intensity": 2, "raman_active": true, "kinetic_energy": "S 87%"}, {"frequency_cm-1": 335, "symmetry": "A (∥ c)", "relative_intensity": 0, "raman_active": true, "kinetic_energy": "S 96%"}, {"frequency_cm-1": 360, "symmetry": "A (∥ c)", "relative_intensity": 1, "raman_active": true, "kinetic_energy": "S 100%", "motion": "stretches Hf–S"}]}, "structure": {"cell": {"a": 6.434, "c": 17.585}, "sites": [["Mg", "3a", 0, 0, 0], ["Sc", "3a", 0, 0, 0.195], ["Sc", "3a", 0, 0, 0.6977], ["Hf", "3a", 0, 0, 0.5061], ["S", "9b", 0.009, 0.3179, 0.1008], ["S", "9b", 0.0296, 0.6725, 0.2673]], "relaxed_in": "r²SCAN", "starting_structure": "a calculated one from the Alexandria database"}, "ground_state": {"method": "r²SCAN", "program": "dft", "energy_above_hull_meV_per_atom": 51, "magnetic_order": "none"}, "notes_on_the_results": {"notes": ["The Born charges, as means over directions and each element's atoms, are 2.63 for Mg, 4.21 for Sc, 5.29 for Hf and −2.72 for S. A line's dipole needn't follow from the mean Born charges, since their principal values run from 3.22 to 5.16 for Sc and from −4.19 to −1.31 for S."]}, "run_times": {"this_property": ["r²SCAN DFPT Γ-point phonons, permittivity and Born charges with their ground state (10 atoms, 81 k-points, further k-points of its own for the field's response): 23 s on 16 vCPUs (Intel Xeon)."]}}